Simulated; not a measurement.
{"material": "amorphous Sn₆₁Zn₃₉ oxide", "nominal_atomic_percent": {"O": 61.69, "Sn": 23.37, "Zn": 14.94}, "how_its_cells_were_made": "The learned potential PET-MAD-S 1.6 cooled 6 melts of about 100 atoms (starting temperature 3200 to 3500 K) at 70 to 77 K/ps, with its pressure corrected to DFT's, to 45% of their starting temperature, and then to 300 K in a few ps. VASP, in r²SCAN+rVV10 without spin, then relaxed each glass's atoms and volume at 0 K. Springs kept the hot anions from pairing. So fast a quench leaves more disorder than a real glass has, and the composition may really crystallise or unmix.", "cell": "Number 4 of 6. One cell's values scatter about the glass's.", "atoms_in_the_cell": {"O": 63, "Sn": 24, "Zn": 15}, "structure": {"method": "A learned potential's quench, last relaxed in r²SCAN+rVV10 by our DFT code.", "cubic_cell_side_angstrom": 10.854, "positions_angstrom": {"O": [[8.41, 0.74, 8.33], [8.45, 8.08, 8.55], [9.48, 1.41, 1.18], [1.64, 2.08, 2.57], [10.23, 2.95, 8.39], [2.67, 10.04, 9.19], [1.07, 9.5, 5.81], [0.41, 3.96, 6.07], [6.05, 8.88, 5.25], [7.28, 2.48, 3.28], [2.15, 6.51, 5.66], [2.76, 9.95, 3.57], [9.63, 9.39, 10.8], [1.33, 4.67, 3.7], [10.45, 10.77, 3.36], [7.01, 5.11, 4.11], [0.25, 7.44, 9.97], [9.42, 6.87, 1.53], [1.52, 8.9, 1.12], [5.44, 10.05, 8.71], [4.85, 5.79, 5.69], [2.33, 2.79, 0.1], [3.06, 4.45, 7.22], [5.21, 2.54, 1.37], [3.44, 0.04, 6.38], [0.54, 7.78, 3.9], [10.07, 2.9, 3.52], [1.04, 0.55, 10.7], [7.5, 6.27, 6.73], [6.46, 4.89, 1.03], [8.59, 8.23, 4.09], [6.09, 0.72, 6.81], [3.95, 7.74, 0.39], [7.28, 2.83, 9.75], [1.06, 5.0, 9.15], [4.07, 4.26, 3.11], [7.61, 10.76, 2.48], [10.29, 6.73, 6.59], [10.39, 3.86, 0.56], [0.26, 1.3, 6.14], [3.78, 0.18, 0.86], [5.27, 0.85, 3.81], [2.08, 1.73, 8.27], [8.84, 5.67, 9.42], [7.77, 3.09, 6.45], [5.44, 3.26, 5.31], [1.56, 5.96, 1.33], [6.72, 0.3, 10.84], [9.07, 9.53, 6.25], [6.99, 7.33, 10.57], [5.96, 4.83, 8.39], [5.35, 9.49, 2.18], [6.4, 7.24, 2.73], [4.05, 5.02, 10.67], [8.51, 1.0, 5.15], [0.17, 10.1, 8.37], [3.51, 7.45, 3.3], [9.73, 5.51, 3.79], [5.24, 7.5, 8.11], [2.7, 2.33, 5.11], [2.72, 7.2, 8.82], [4.74, 2.03, 9.44], [3.67, 8.33, 6.32]], "Sn": [[6.03, 3.93, 2.74], [6.47, 0.99, 8.95], [6.6, 1.67, 5.13], [1.32, 3.53, 7.85], [2.99, 1.08, 10.05], [5.58, 3.8, 10.23], [2.34, 6.02, 10.37], [5.09, 9.74, 6.77], [8.19, 6.52, 3.14], [2.38, 8.37, 4.78], [3.63, 6.45, 7.2], [0.35, 5.81, 5.13], [8.99, 1.28, 3.14], [0.92, 2.65, 4.44], [1.61, 0.02, 7.22], [6.54, 4.67, 6.2], [3.43, 9.15, 1.81], [0.78, 9.47, 10.17], [5.7, 0.56, 1.73], [0.49, 2.12, 0.9], [9.31, 1.9, 6.93], [9.04, 7.47, 10.5], [10.22, 9.4, 4.68], [6.96, 6.61, 8.66]], "Zn": [[3.46, 0.67, 4.48], [10.57, 6.26, 8.4], [2.8, 5.69, 2.82], [8.49, 10.74, 0.54], [5.6, 6.81, 0.96], [4.2, 8.63, 9.48], [9.12, 9.82, 8.15], [8.58, 7.72, 6.3], [9.08, 3.74, 9.9], [0.43, 7.52, 1.92], [3.64, 4.0, 5.32], [3.26, 2.92, 1.84], [10.63, 4.64, 2.27], [5.25, 7.23, 4.4], [6.85, 9.27, 3.52]]}}, "density": {"method": "The volume that VASP's r²SCAN+rVV10 gave after the learned potential's quench.", "known_error": "It was 4% from the measured density (root mean square) in 45 oxide glasses and dense films.", "g_per_cm3": 6.28}, "thermal_conductivity": {"method": "Calculated by the harmonic theory of Allen and Feldman, in r²SCAN+rVV10 without spin, by our plane-wave PAW DFT code. That relaxed the cell's atoms again at its volume, to 0.003 eV/Å, and found its force constants by perturbation theory, at 500 eV and Γ. They were interpolated to 4×4×4 wavevectors, with the long-ranged forces of the Born charges. A mode's diffusivity sums its couplings to the others by the heat flux, and we gave that sum's delta function a Gaussian's standard deviation of 1 meV, which is four spacings of the lower half of the modes. The modes have Bose–Einstein statistics, and the structure is frozen at every temperature. Anharmonicity, the long free paths of sound waves, any electrons' heat and a film's interfaces are left out.", "known_error": "It usually reads low, and it failed its check on films. For about 55 bulk oxide glasses at room temperature, it gave a median 0.8 of the measured value, and 0.65 to 1.1 for eight in ten. About a quarter of those were measured as diffusivities, which we multiplied by our own heat capacities. For 19 oxide and nitride films the median was 0.8 too, but that range was 0.5 to 1.6, and it predicted the changes between one laboratory's films no better than assuming none. In–Zn and In–Ga–Zn oxides read 0.45 to 0.75, and no oxide of Hf or Zr could be checked. Other temperatures are nearly unchecked, and the cold values can be much lower still, as Si₃N₄'s was at 100 K.", "cautions": ["Some of these results are doubtful; see the notes after them."], "at_300_k_w_per_m_k": 0.805, "along_x_y_and_z_at_300_k_w_per_m_k": [0.824, 0.803, 0.789], "by_temperature_w_per_m_k": {"100 K": 0.456, "150 K": 0.599, "200 K": 0.694, "250 K": 0.76, "300 K": 0.805, "400 K": 0.861, "500 K": 0.891, "600 K": 0.909}, "notes_on_the_results": {"cautions": ["In this cell, the Bragg reflections are near or over our limit for a glass, so there may be some crystalline order."]}}, "dielectric_response": {"method": "Perturbation theory in r²SCAN+rVV10 by our DFT code, on a shifted 2×2×2 mesh, with the ions' part from the harmonic modes at Γ. One soft mode can dominate that part in a cell.", "known_error": "These weren't themselves checked against measurements. In 356 oxide cells both constants were a median 2% above those of a method in VASP, whose static constant erred by about 25% against measured oxides. That one was 1.6 to 1.8 times too high for five of nine films with much La or Zr, and only 0.4 to 0.6 of the four highest measured constants, those of Nb₂O₅, SrTa₂O₆, LaLuO₃ and a bismuth borate.", "electronic_dielectric_constant": 4.24, "static_dielectric_constant": 14.9, "mean_born_charges_e": {"O": -2.06, "Sn": 4.03, "Zn": 2.21}}, "run_times": ["r²SCAN+rVV10 relaxation, perturbation theory with a field and Allen–Feldman sums in our DFT code (102 atoms): 770 s on 16 vCPUs (AMD EPYC)."]}